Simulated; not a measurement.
{"formula": "C5H8N4O6", "space_group": "P-1", "property": "band gap", "method": {"name": "HSE06, without phonons or spin–orbit coupling, but for the values that name the coupling", "program": "dft", "known_error": ""}, "notes": ["Coordinates of k are in the reciprocal axes of the conventional cell."], "values": {"band_gap_eV": 3.17, "gap_type": "indirect, but nearly direct", "valence_top_at": "zone-boundary point k = (0, 0.5, −0.5)", "conduction_bottom_at": "zone-boundary point k = (0, 0, 0.5)", "least_direct_gap_eV": 3.19, "least_direct_gap_at": "zone-boundary point k = (0, 0, 0.5)", "band_gap_with_spin_orbit_eV": 3.17}, "structure": {"cell": {"a": 4.993, "b": 7.546, "c": 11.659, "alpha": 97.31, "beta": 98.15, "gamma": 106.15}, "sites": [["C", "2i", 0.013, 0.1104, 0.2131], ["C", "2i", 0.036, 0.9279, 0.1746], ["C", "2i", 0.1543, 0.1941, 0.9337], ["C", "2i", 0.3946, 0.1482, 0.3695], ["C", "2i", 0.4106, 0.9733, 0.3275], ["H", "2i", 0.189, 0.3451, 0.3446], ["H", "2i", 0.1708, 0.6852, 0.8028], ["H", "2i", 0.2291, 0.4291, 0.0385], ["H", "2i", 0.276, 0.6422, 0.1803], ["H", "2i", 0.3101, 0.8893, 0.9119], ["H", "2i", 0.4335, 0.0835, 0.629], ["H", "2i", 0.5048, 0.5404, 0.2163], ["H", "2i", 0.467, 0.7588, 0.5531], ["O", "2i", 0.0522, 0.2465, 0.5596], ["O", "2i", 0.1195, 0.3588, 0.9555], ["O", "2i", 0.1988, 0.5634, 0.416], ["O", "2i", 0.2176, 0.4996, 0.6921], ["O", "2i", 0.3223, 0.1378, 0.9955], ["O", "2i", 0.3289, 0.5268, 0.1625], ["N", "2i", 0.0244, 0.3918, 0.6109], ["N", "2i", 0.1702, 0.8156, 0.8385], ["N", "2i", 0.1984, 0.2115, 0.312], ["N", "2i", 0.2306, 0.867, 0.2313]], "relaxed_in": "r²SCAN+rVV10", "starting_structure": "a measured one from the Crystallography Open Database"}, "ground_state": {"method": "r²SCAN+rVV10", "program": "dft", "energy_above_hull_meV_per_atom": 311, "band_gap_eV": 2.34, "magnetic_order": "none"}, "notes_on_the_results": {"notes": ["Spin–orbit coupling doesn't change the gap in r²SCAN on this structure, and so is taken not to change HSE06's.", "The remaining notes are on the crystal's structure and ground state.", "Its volume ends 7% smaller than in the measured structure from which it began. The calculation leaves out thermal and zero-point expansion."]}, "run_times": {"this_property": ["HSE06 single point with band energies (46 atoms, 30 k-points, bands at 7 k-points): 25 s on 32 vCPUs (AMD EPYC).", "r²SCAN single point, 2 runs (46 atoms): 8 s (24 k-points) and 22 s (112 k-points) on 16 vCPUs (AMD EPYC).", "r²SCAN single point with band energies, 2 runs (46 atoms, 24 k-points): 9 s (bands at 29 k-points) and 17 s (bands at 100 k-points) on 16 vCPUs (AMD EPYC).", "r²SCAN+SOC single point with band energies (46 atoms, 24 k-points, with a search for the band edges over many further k-points): 19 s on 16 vCPUs (AMD EPYC).", "Together these used 33 vCPU-minutes.", "Of these, the runs added for a study of the band edges with spin–orbit coupling (methods run: r²SCAN, r²SCAN+SOC) used 20 vCPU-minutes.", "A calculation may also rest on runs that weren't added for it."]}}